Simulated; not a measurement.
{"formula": "RbCuZrSe3", "space_group": "Cmcm", "property": "relaxed structure and ground state", "method": {"name": "r²SCAN", "program": "ABINIT 10.8.3", "in_general": "The crystal is relaxed with density functional theory in ABINIT, a plane-wave PAW code, using r²SCAN, a meta-GGA functional, with spin. DFT starts from a learned potential's guess (PET-MAD or PET-OMat) where that lies near the starting structure, and from the starting structure too where the guess goes far. A few collinear magnetic orders are tried wherever a moment survives, and the relaxation keeps the starting symmetry unless such an order lowers it. All this is at 0 K, for perfectly ordered crystals, without zero-point energy, spin–orbit coupling, a Hubbard U or long-range dispersion forces. ABINIT's PAW files are the JTH set, which was made with PBE."}, "values": {"volume_Å3_per_atom": 25.64, "density_g_per_cm3": 5.15, "formation_energy_eV_per_atom": -1.328, "band_gap_eV": 0.51, "least_direct_gap_eV": 0.51, "magnetic_order": "none"}, "structure": {"cell": {"a": 3.915, "b": 15.358, "c": 10.233}, "sites": [["Rb", "4c", 0, 0.2539, 0.25], ["Cu", "4c", 0, 0.5332, 0.25], ["Zr", "4a", 0, 0, 0], ["Se", "4c", 0, 0.938, 0.25], ["Se", "8f", 0, 0.382, 0.5524]], "relaxed_in": "r²SCAN", "starting_structure": "a calculated one from the Alexandria database", "before_relaxation": {"space_group": "Cmcm", "cell": {"a": 3.933, "b": 15.591, "c": 10.269}, "sites": [["Rb", "4c", 0, 0.2526, 0.25], ["Cu", "4c", 0, 0.5312, 0.25], ["Zr", "4a", 0, 0, 0], ["Se", "4c", 0, 0.9361, 0.25], ["Se", "8f", 0, 0.3829, 0.5531]]}}, "notes_on_the_results": {"notes": ["Relaxed RbCuZrSe₃: space group Cmcm, 12 atoms in the primitive cell, 25.64 Å³ per atom, 5.15 g/cm³", "Neighbours: Rb has 8 Se (2 at 3.44, 4 at 3.50 and 2 at 3.67 Å). Cu has 4 Se (2 at 2.41 and 2 at 2.44 Å) and 4 Zr at 3.26 Å [CuSe₄ tetrahedron, angles 106 to 114°]. Zr has 6 Se (4 at 2.72 and 2 at 2.73 Å) and 4 Cu at 3.26 Å [ZrSe₆ octahedron]. Se1 has 2 Cu at 2.44 Å (106° apart), 2 Zr at 2.73 Å and 2 Rb at 3.44 Å. Se2 has 1 Cu at 2.41 Å, 2 Zr at 2.72 Å and 3 Rb (2 at 3.50 and 1 at 3.67 Å). The shortest Rb–Cu distance is 3.92 Å, Rb–Rb 3.92 Å, Cu–Cu 3.92 Å and Zr–Zr 3.92 Å.", "Formation energy: −1.328 eV per atom, from bcc Rb (space group Im-3m), fcc Cu (space group Fm-3m), ω-Zr (space group P6/mmm, lower in r²SCAN than its usual form) and trigonal Se (space group P3_121).", "Magnetism: no moments survive from a start with parallel spins.", "Band gap (r²SCAN): 0.51 eV, direct, at Γ."]}, "run_times": {"this_calculation": ["The learned potential PET-MAD, first guess at the structure, which DFT may not use (12 atoms): 10 s on 4 vCPUs (Intel Xeon).", "ABINIT, r²SCAN single point, 3 runs (12 atoms): from 7.9 min (81 k-points) to 9.3 min (80 k-points) on 16 vCPUs (Intel Xeon), summing to 26 min.", "The learned potential PET-OMat, finite-difference Hessian to precondition DFT's relaxation (12 atoms): 8 s on 4 vCPUs (Intel Xeon).", "ABINIT, r²SCAN relaxation (12 atoms, 48 k-points, 3 steps): 28 min on 16 vCPUs (AMD EPYC).", "ABINIT, r²SCAN single point with band energies (12 atoms, 80 k-points, bands at 107 k-points): 16 min on 16 vCPUs (Intel Xeon).", "Together these used 19 vCPU-hours."]}}